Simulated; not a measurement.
{"step": "CH3OH* → CH3O* + H*", "covered_by": "F*, 14 in the cell, or 12.8 a nm²", "face": "Ir(211)", "about": "Part of a network of reactions for the thermal atomic layer deposition of Ir on itself. The slab was cut from the crystal at rev-vdW-DF2's lattice (a = 3.859 Å), and is 8.5 Å thick, with its lowest 50% of atoms held. It has (111) terraces three atoms wide, between (100) steps. In rev-vdW-DF2's tests of this slab with Cl, CO and an adatom, a finer k-mesh than the energies' moved an energy of adsorption by up to 0.008 eV (0.4%), a wider cell (where the site was the same) by 0.009 eV (0.5%), and more held layers by 0.02 eV (1.2%), where the percentages are of those energies' mean size.", "method": "Plane-wave PAW DFT in our DFT code. rev-vdW-DF2 made the structures and vibrations, from starts that learned potentials proposed, and r²SCAN+rVV10, optB88-vdW and RPBE are single points on those structures. optB88-vdW is close kin to rev-vdW-DF2, so their agreement shows little. RPBE has no dispersion, so it binds large fragments too weakly, to the slab and to each other. A star marks what is adsorbed. Energies are electronic, with no zero-point energy unless they say so. PET-MAD ran with D3 dispersion. The slab is Ir72, with its lowest 36 atoms held, in a cell of 1.09 nm² by 25 Å, with a dipole correction. Its k-mesh is 2×2 shifted for structures and 3×3 shifted for energies, which are extrapolated from a Gaussian smearing of 0.2 eV. Each energy had a search for lower electronic states. rev-vdW-DF2's also tested for a magnet, and the other methods have spin only where it found one. In a bond or a structure the slab's atoms are marked (s) and the layer's (l), and z is from the slab's highest atom under the layer alone. Atoms count as bonded within 1.22 times the sum of their covalent radii plus 0.1 Å, and hollows of different stacking aren't told apart. Wavenumbers are with the slab held still, so by the reduced mass the stretch of a bond to one of its atoms is too low, by up to about half where that atom is much the lighter. The layer is held still too, so the stretch of a heavy atom's bond to one of its light atoms can be several times too low. The layer's copies are spectators, and whatever the equation names is added to them. Every structure has that same count, which stay whole on the slab but are arranged anew, and its energy is taken against the layer alone, as its own search arranged it, which needn't be the lowest way. What is added can squeeze the spectators into the rest of a small cell, which can cost more than on a wide face at this coverage. Only a metal atom that is added, bare or in a complex, may bond to spectators, and not if one of its ligands is their like. Any other bond to one counts as another species, and so as another step. Whether such a layer would form, or last at a process's temperature, isn't tested here. Each reactant and product is at its lowest found, in a cell of its own with the whole layer.", "the_layer_alone_in_rev-vdW-DF2": {"copies_by_their_bonds": {"F to 2 Ir": 8, "F to 1 Ir": 6}}, "search": "The learned potential PET-MAD began 18 scans and 40 guesses with the bonds half made, tried tops in 64 further arrangements of the spectators, and refined the lowest. Another search began from a low pose of CH3OH* that DFT had relaxed, and DFT also tried pulling that apart. DFT tried only the lowest few paths, and a lower one may exist. Moves between sites, of the spectators too, are taken to be faster than the step.", "known_errors": ["Against 15 barriers of small molecules on Ru, Rh, Ir and NiAl, derived from measurements (three are those of functionals that match molecular beams, one of them RPBE), the mean absolute error was 0.41 eV (46% of the mean size) in rev-vdW-DF2, 0.50 (55%) in r²SCAN+rVV10, 0.35 (39%) in optB88-vdW and 0.16 (18%) in RPBE. On average rev-vdW-DF2 put the 7 from the gas 0.56 eV (77%) too low, the 5 splittings on the surface 0.29 eV (31%) too low and the 3 recombinations 0.28 eV (22%) too high. In rev-vdW-DF2, 29 differences between them of over 0.2 eV (0.87 on average) were 58% off, and 86% had the right sign. So rev-vdW-DF2 missed our pass mark (0.2 eV and 25%, with differences under 50% off and 85% right in sign). RPBE met it. Trends between faces are barely tested. No measured case had a halogen, a precursor or a large ligand, or was on Mo or a silicide.", "That check is of clean faces. Among spectators only two values were checked, water's binding among O on Ru and CO's barrier to burning among O on Rh (with 0.44 of a layer, against the measured 0.5), and the mean absolute error was 0.18 eV (20% of the mean size) in rev-vdW-DF2, 0.33 (37%) in r²SCAN+rVV10, 0.18 (21%) in optB88-vdW and 0.27 (30%) in RPBE. These are too few for a pass.", "A lower arrangement may exist. A fragment that is no step's reactant has seldom had such a start.", "Of 161 random states and tops on covered faces, a search twice as long from another seed found one lower by over 0.1 eV for 29 (18%), by 1.12 eV at most, and only a higher one for 25. It found one for 1 of the 2 that had none.", "In 14 random cases with no spin in the narrower cells, VASP's r²SCAN+rVV10 gave the saddles' heights over their two ends within 0.008 eV of this program's on average (1.0% of their mean size), and 0.04 eV at worst."], "outcome": "The top is a saddle that was converged on DFT's forces, with a negative curvature along its mode. DFT relaxations from its two sides gave the structures before and after it. Those could stop at 0.05 eV/Å, so either may be a shelf and no true minimum.", "top_above_the_reactants_eV": {"covered": {"rev-vdW-DF2": 1.84, "r²SCAN+rVV10": 1.52, "optB88-vdW": 1.9, "RPBE": 2.3, "range": "0.78 eV, 41% of their mean size (0.38 eV without RPBE)"}, "clean": {"rev-vdW-DF2": 0.55, "r²SCAN+rVV10": 0.63, "optB88-vdW": 0.57, "RPBE": 0.58}}, "top_above_the_free_molecule_eV": {"covered": {"rev-vdW-DF2": 0.18, "r²SCAN+rVV10": 0.07, "optB88-vdW": 0.2, "RPBE": 1.28, "range": "1.21 eV, 280% of their mean size (0.13 eV without RPBE)", "signs": "agree"}, "clean": {"rev-vdW-DF2": -0.36, "r²SCAN+rVV10": -0.48, "optB88-vdW": -0.36, "RPBE": 0.31}}, "top_above_the_products_eV": {"covered": {"rev-vdW-DF2": 0.62, "r²SCAN+rVV10": 0.84, "optB88-vdW": 0.63, "RPBE": 0.6, "range": "0.24 eV, 36% of their mean size (0.22 eV without RPBE)"}, "clean": {"rev-vdW-DF2": 1.32, "r²SCAN+rVV10": 1.5, "optB88-vdW": 1.32, "RPBE": 1.27}}, "reaction_energy_eV": {"covered": {"rev-vdW-DF2": 1.22, "r²SCAN+rVV10": 0.68, "optB88-vdW": 1.27, "RPBE": 1.7, "range": "1.02 eV, 84% of their mean size (0.59 eV without RPBE)", "signs": "agree"}, "clean": {"rev-vdW-DF2": -0.77, "r²SCAN+rVV10": -0.87, "optB88-vdW": -0.75, "RPBE": -0.69}}, "rise_of_the_top_from_the_clean_face_eV": {"rev-vdW-DF2": 0.55, "r²SCAN+rVV10": 0.55, "optB88-vdW": 0.56, "RPBE": 0.97, "range": "0.42 eV, 64% of their mean size (0.01 eV without RPBE)", "signs": "agree"}, "rates": {"about": "By transition-state theory, at kT/h over the highest in free energy of the top and the two sides, with no tunnelling, diffusion or count of equivalent paths. Where two fragments meet, a constant is per site, and is to be multiplied by both coverages. The adsorbate's atoms vibrate harmonically on a rigid slab, with imaginary modes and those under 50 cm⁻¹ raised to that, which understates the entropy of what is loosely bound. They leave out the layer's own vibrations and the entropy of its arrangements.", "°C": [200, 300, 400], "forward": {"rev-vdW-DF2_zero_point_change_to_the_top_eV": -0.2, "rev-vdW-DF2_prefactor_over_the_top_at_300_°C_per_s": "3.6e+12", "log10_rate_constant_per_s": {"rev-vdW-DF2": [-5.0, -1.9, 0.3], "r²SCAN+rVV10": [-1.6, 1.0, 2.7], "optB88-vdW": [-5.6, -2.4, -0.1], "RPBE": [-9.9, -5.9, -3.1], "range": [8.3, 6.9, 5.8], "range_without_RPBE": [4.0, 3.4, 2.8]}}, "backward": {"rev-vdW-DF2_zero_point_change_to_the_top_eV": -0.06, "rev-vdW-DF2_prefactor_over_the_top_at_300_°C_per_s": "4.4e+12", "log10_rate_constant_per_s": {"rev-vdW-DF2": [6.6, 7.7, 8.5], "r²SCAN+rVV10": [4.3, 5.8, 6.9], "optB88-vdW": [6.6, 7.7, 8.5], "RPBE": [6.9, 7.9, 8.7], "range": [2.6, 2.1, 1.8], "range_without_RPBE": [2.3, 1.9, 1.6]}}, "from_the_gas": {"about": "Of an ideal gas that is trapped at every collision, and then either leaves or takes this step, on 15 sites a nm². It assumes a free way to where the path begins, which may be a ready hole in the layer, so the real chance may be orders of magnitude lower.", "collisions_per_site_and_s_at_10_Pa": [14000.0, 13000.0, 12000.0], "log10_chance_per_collision_if_the_way_in_is_free": {"rev-vdW-DF2": [-5.3, -5.1, -4.9], "r²SCAN+rVV10": [-4.1, -4.1, -4.0], "optB88-vdW": [-5.5, -5.3, -5.0], "RPBE": [-17.0, -14.7, -13.1], "range": [12.9, 10.6, 9.1], "range_without_RPBE": [1.4, 1.2, 1.0]}}}, "in_rev-vdW-DF2": {"apart": {"CH3OH*": "O to 1 Ir", "CH3O*": "O to 2 Ir", "H*": "H to 2 Ir"}, "along_the_path": {"before": {"eV_against_the_top_on_the_structures_mesh": -1.31, "parting_O5–H6_Å": 1.02, "bonded": "O to 1 Ir"}, "top": {"eV_against_the_top_on_the_structures_mesh": 0.0, "parting_O5–H6_Å": 1.43, "bonded": "O to 2 Ir; H to 1 Ir"}, "after": {"eV_against_the_top_on_the_structures_mesh": -0.19, "parting_O5–H6_Å": 2.24, "bonded": "O to 2 Ir; H to 1 Ir"}}, "at_the_top": {"bonds_to_the_slab_Å": {"O5–Ir(s)": [2.08, 2.23], "H6–Ir(s)": [1.73]}, "own_bonds_Å": {"C1–H2": 1.09, "C1–H3": 1.1, "C1–H4": 1.1, "C1–O5": 1.46}, "bader_charge_e": 0.07, "bader_charges_e": {"C1": 0.4, "H2": 0.09, "H3": 0.09, "H4": 0.09, "O5": -0.88, "H6": 0.27}, "work_function_eV": {"the_layer_alone": 7.7, "with_it": 7.16}, "wavenumbers_cm-1": "846i 126 178 202 278 351 407 633 878 1107 1121 1160 1392 1398 1411 2960 3052 3079", "to_the_nearest_spectators_Å": ["H6–F(l) 2.11", "O5–F(l) 2.62", "H6–F(l) 2.79"], "structure_Å": "C1 0.00 0.00 2.48; H2 -0.58 -0.79 2.97; H3 -0.32 1.00 2.80; H4 1.08 -0.13 2.62; O5 -0.24 -0.04 1.04; H6 0.72 0.39 0.07; Ir(s) -2.23 -0.07 0.04; Ir(s) -0.18 -1.81 -0.06; Ir(s) 1.17 -0.03 -1.55; F(l) 1.21 2.18 1.05; F(l) -2.65 -0.69 1.81; F(l) 3.33 0.54 1.03"}}, "doubts": ["The barrier to getting through the layer from the gas has no estimate here, and may be what limits this step."], "run_times": ["a search for a fragment's layers with the learned potential PET-MAD (98 atoms): 3,313 s on 16 vCPUs (AMD EPYC).", "anneals by molecular dynamics, and relaxations with a learned potential, and not DFT (86 atoms): 99 s on one shared H100.", "relaxations with a learned potential, and not DFT (86 atoms): 2 s on one shared H100.", "rev-vdW-DF2 relaxation of a slab in our DFT code, 5 runs (86 atoms): 66 to 148 s each on 16 vCPUs (AMD EPYC).", "rev-vdW-DF2 single point on a slab in our DFT code, with a search for lower electronic states, 3 runs (86 to 92 atoms): 36 to 723 s each on 16 vCPUs (AMD EPYC, Intel Xeon).", "a search for a fragment's poses with the learned potential PET-MAD (78 atoms): 302 s on 16 vCPUs (Intel Xeon).", "a search for a step's saddles with the learned potential PET-MAD, 3 runs (78 to 92 atoms): 427 to 1,976 s each on 16 vCPUs (AMD EPYC, Intel Xeon).", "a search for a fragment's poses among spectators with the learned potential PET-MAD (92 atoms): 600 s on 16 vCPUs (Intel Xeon).", "rev-vdW-DF2 search for a saddle and its ends in our DFT code, with the learned potential PET-MAD choosing the steps, 3 runs (92 atoms): 412 to 1,537 s each on 16 vCPUs (AMD EPYC, Intel Xeon).", "r²SCAN+rVV10 single point on a slab in our DFT code, with a search for lower electronic states, 2 runs (86 to 92 atoms): 187 to 195 s each on 16 vCPUs (AMD EPYC).", "optB88-vdW single point on a slab in our DFT code, with a search for lower electronic states, 2 runs (86 to 92 atoms): 60 to 65 s each on 16 vCPUs (AMD EPYC).", "RPBE single point on a slab in our DFT code, with a search for lower electronic states, 2 runs (86 to 92 atoms): 53 to 54 s each on 16 vCPUs (AMD EPYC).", "rev-vdW-DF2 force constants of an adsorbate by finite differences in our DFT code (92 atoms): 1,099 s on 16 vCPUs (Intel Xeon)."]}